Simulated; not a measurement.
{"step": "Hf(HI)NI3* → HfNI3* + HI*", "face": "HfN(100)", "about": "Part of a network of reactions for the thermal atomic layer deposition of HfN on itself. The slab was cut from the crystal at rev-vdW-DF2's lattice (a = 4.529 Å), and is 6.9 Å thick, with its lowest 50% of atoms held and Hf and N outermost. In rev-vdW-DF2 it had the lowest surface energy of 6 endings with the film's own formula, of 6 low-index faces that aren't polar, each in its smallest cell. In rev-vdW-DF2's tests of this slab with Cl, CO and an adatom, a finer k-mesh than the energies' moved an energy of adsorption by up to 0.02 eV (1.1%), a wider cell (where the site was the same) by 0.01 eV (0.6%), and more held layers by 0.07 eV (3.0%), where the percentages are of those energies' mean size. Its low work function can bring the program's warning of density in the vacuum, but 7.5 Å more vacuum moved the energies of NH₃, NH₂ and Br by at most 0.001 eV (0.1% of their binding). Vibrations are taken on a rigid slab, so by the reduced mass the stretch of a bond to one of its N, other than H's, can be a quarter or more too low.", "method": "Plane-wave PAW DFT in our DFT code. rev-vdW-DF2 made the structures and vibrations, from starts that learned potentials proposed, and r²SCAN+rVV10, optB88-vdW and RPBE are single points on those structures. optB88-vdW is close kin to rev-vdW-DF2, so their agreement shows little, and RPBE has no dispersion, so it binds large fragments too weakly. A star marks what is adsorbed. Each fragment is alone in its cell on a clean face, where a film that grows is crowded and rough. Energies are electronic, with no zero-point energy unless they say so. The slab is Hf40N40, with its lowest 40 atoms held, in a cell of 1.03 nm² by 27.5 Å, with a dipole correction. Its k-mesh is 2×2 shifted for structures and 3×3 for energies, which are extrapolated from a Gaussian smearing of 0.2 eV. Each energy had a search for lower electronic states. rev-vdW-DF2's also tested for a magnet, and the other methods have spin only where it found one. Wavenumbers are with the slab held still, so by the reduced mass the stretch of a bond to one of its atoms is too low, by up to about half where that atom is much the lighter. Reactants and products are each at their lowest found, and apart, from runs that aren't among those timed here. Atoms count as bonded within 1.22 times the sum of their covalent radii plus 0.1 Å, and hollows of different stacking aren't told apart.", "search": "The learned potential PET-MAD began 18 scans and 40 guesses with the bonds half made, and refined the lowest, which it also tried at 24 other places. Another learned potential climbed from 32 copies of the lowest tops. DFT tried 1 of the lowest paths, and a lower one may exist. Moves between sites and conformers are taken to be faster than the step. One calculator jumped between all these structures, which is the likely cause of any warning on its trajectory's energy.", "known_errors": ["Against 15 barriers of small molecules on Ru, Rh, Ir and NiAl, derived from measurements (three are those of functionals that match molecular beams, one of them RPBE), the mean absolute error was 0.41 eV (46% of the mean size) in rev-vdW-DF2, 0.50 (55%) in r²SCAN+rVV10, 0.35 (39%) in optB88-vdW and 0.16 (18%) in RPBE. On average rev-vdW-DF2 put the 7 from the gas 0.56 eV (77%) too low, the 5 splittings on the surface 0.29 eV (31%) too low and the 3 recombinations 0.28 eV (22%) too high. In rev-vdW-DF2, 29 differences between them of over 0.2 eV (0.87 on average) were 58% off, and 86% had the right sign. So rev-vdW-DF2 missed our pass mark (0.2 eV and 25%, with differences under 50% off and 85% right in sign). RPBE met it. Trends between faces are barely tested. No measured case had a halogen, a precursor or a large ligand, or was on Mo or a silicide.", "In all 26 whole reactions that were checked against tabulated enthalpies (of metal halides, carbonyls and RuO₄), all four methods put the way from the gaseous precursor to the film too far uphill, by a mean 1.6 to 1.9 eV a molecule (47% to 57% of the mean size). Their spread doesn't show this error, and how it's shared among the steps is unknown.", "A random 162 steps were searched again on PET-MAD alone, about three times as hard and from another seed. In rev-vdW-DF2 its top was over 0.1 eV lower (about 14% of a typical barrier) in 24, and that much higher in 11. Only 10 of the lower ones were converged saddles that lead to the products, and those were at most 0.5 eV lower.", "As a test of the program alone, VASP made r²SCAN+rVV10 single points on the same structures for 1099 steps of smaller fragments without spin. Its barriers differed from our DFT code's by a mean 0.004 eV (0.6% of their mean size), and by at most 0.03."], "outcome": "On the lowest proposed path DFT couldn't converge this step's saddle, so the barrier is only an estimate, which may be too high or too low. The top is no stationary point: DFT relaxed it with its reacting coordinates held where PET-MAD's path was highest, and with springs on any other bond within the adsorbate that was about to part. ", "in_rev-vdW-DF2": {"apart": {"Hf(HI)NI3*": "Hf to 4 Hf and 1 N; I to 1 Hf (×3); N to 1 Hf", "HfNI3*": "Hf to 4 Hf and 1 N; I to 1 Hf (×3); N to 1 Hf"}, "at_the_top": {"bonds_to_the_slab_Å": {"Hf1–N(s)": [2.17], "Hf1–Hf(s)": [3.01, 3.3, 3.3, 3.42], "I4–Hf(s)": [2.98], "I5–Hf(s)": [2.98], "I6–Hf(s)": [2.98], "N7–Hf(s)": [1.97]}, "own_bonds_Å": {"I2–H3": 1.64, "Hf1–I4": 2.89, "Hf1–I5": 2.88, "Hf1–I6": 3.14, "Hf1–N7": 1.89}, "bader_charge_e": -1.34, "bader_charges_e": {"Hf1": 1.86, "I2": 0.01, "H3": -0.05, "I4": -0.58, "I5": -0.58, "I6": -0.62, "N7": -1.39}, "work_function_eV": {"clean": 2.87, "with_it": 4.39}, "d_band_centre_of_the_bonded_atoms_when_clean_eV": 1.44, "largest_move_of_a_slab_atom_Å": 0.36, "wavenumbers_cm-1": "7i 15 27 32 42 47 60 71 85 92 99 111 117 157 163 172 207 234 618 754 2104"}}, "notes": ["HI* has no energy, as it relaxed to H* + I*."], "doubts": ["Some of these results are doubtful; see the notes after them."], "notes_on_the_results": {"doubts": ["No minimum was found for HI on this face, so the barrier leaves out the products. With HI as a gas they lie 0.42 eV above the reactants in rev-vdW-DF2, and 0.13 eV above this top, so freeing it takes at least that much more."]}, "run_times": ["a search for a fragment's poses with the learned potential PET-MAD (87 atoms): 814 s on 16 vCPUs (Intel Xeon).", "a search for a step's saddles with the learned potential PET-MAD (87 atoms): 1,119 s on 16 vCPUs (Intel Xeon).", "rev-vdW-DF2 search for a saddle and its ends in our DFT code, with the learned potential PET-MAD choosing the steps, 2 runs (87 atoms): 627 to 1,159 s each on 16 vCPUs (AMD EPYC, Intel Xeon).", "rev-vdW-DF2 relaxation of a slab in our DFT code (80 atoms): 41 s on 16 vCPUs (AMD EPYC).", "rev-vdW-DF2 single point on a slab in our DFT code, with a search for lower electronic states, 3 runs (80 to 87 atoms): 36 to 702 s each on 16 vCPUs (AMD EPYC, Intel Xeon).", "r²SCAN+rVV10 single point on a slab in our DFT code, with a search for lower electronic states, 2 runs (80 to 87 atoms): 231 to 328 s each on 16 vCPUs (AMD EPYC, Intel Xeon).", "optB88-vdW single point on a slab in our DFT code, with a search for lower electronic states, 2 runs (80 to 87 atoms): 99 to 110 s each on 16 vCPUs (AMD EPYC, Intel Xeon).", "RPBE single point on a slab in our DFT code, with a search for lower electronic states, 2 runs (80 to 87 atoms): 116 to 186 s each on 16 vCPUs (Intel Xeon).", "searches for saddles and their ends with a learned potential, and not DFT (87 atoms): 26 s on one shared H100.", "rev-vdW-DF2 force constants of an adsorbate by finite differences in our DFT code, 2 runs (87 atoms): 568 to 999 s each on 16 vCPUs (AMD EPYC, Intel Xeon)."]}